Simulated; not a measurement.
{"formula": "Al5As3Se3", "space_group": "Pmm2", "property": "lattice thermal conductivity", "of": {"temperature_K": 600}, "method": {"name": "the phonons' Boltzmann equation with three-phonon, four-phonon and isotope scattering, and wave-like tunnelling between branches, on forces from r²SCAN", "program": "The DFT code, phono3py 4.13 and FourPhonon 1.3, with our own scripts for the force constants", "known_error": "In our test of r²SCAN near 300 K on 44 crystals that are bonded in three dimensions, it lay typically 13% above single crystals' measured values and 50% above polycrystals', and one in ten was off by a factor of 2."}, "notes": ["The crystal is taken as perfectly ordered, and any mixing of its elements on one kind of site, as in a solid solution, would usually lower the conductivity, and greatly if their masses differ widely.", "The conductivity is a mean over directions, for the perfect lattice as it is at 0 K, whether or not that survives to this temperature.", "The force constants were fitted to the forces in 128 randomly displaced supercells, with Born charges found by perturbation theory with r²SCAN.", "The strongest bonds set the cubic forces' share, which says little of a loosely held atom.", "The carriers' medians are weighted by the heat that each mode carries, and that of the free path needn't be the product of the other two. These medians follow whichever modes still carry the heat, so more scattering can raise them.", "The carriers' speed along a direction is only its part that way, and the figures that name no direction are of the mean.", "Branches are counted from the lowest at each wavevector.", "The phonons' mesh has 825 wavevectors, and a listed mode's share of the heat is that of all its equivalent wavevectors together. The modes nearest Γ also stand for the longer waves that the mesh misses, so their shares, and those of the lowest frequencies, depend on the mesh. The four-phonon rates are sampled at random, so the lifetime and share of a mode that is scattered mostly that way can be far off.", "Tunnelling between branches is in the conductivity, and is left out of the shares of the heat and of the medians.", "An element's sites are numbered in the order in which the structure lists them.", "Wavevectors q are in the reciprocal axes of the conventional cell.", "The remaining notes are on the crystal's structure and ground state.", "The gap in r²SCAN is typically 20 to 30% too narrow, by our tests."], "values": {"conductivity_W_per_m_K": 7.1, "conductivity_by_axis_W_per_m_K": {"a": 11, "b": 4.4, "c": 6.2}, "isotopically_pure_conductivity_W_per_m_K": 7.3, "conductivity_in_100_nm_grains_W_per_m_K": 4.5, "conductivity_by_axis_within_one_100_nm_grain_W_per_m_K": {"a": 7.2, "b": 2.6, "c": 3.7}, "frequency_below_which_heat_is_carried_in_100_nm_grains_cm-1": {"50%": 77, "90%": 139}, "percent_of_heat_by_the_lowest_three_branches_in_100_nm_grains": 43, "lattice_thermal_diffusivity_mm2_per_s": 4.3, "isochoric_heat_capacity_MJ_per_m3_K": 1.67, "heat_carriers": {"median_free_path_nm": 44, "median_speed_km_per_s": 2.3, "median_lifetime_ps": 18, "percent_of_heat_capacity_that_carries_half_the_heat": 1.8}, "heat_carriers_along_the_best_direction": {"median_speed_km_per_s": 2.0, "median_lifetime_ps": 14, "percent_of_heat_capacity_that_carries_half_the_heat": 1.9}, "heat_carriers_along_the_worst_direction": {"median_speed_km_per_s": 1.6, "median_lifetime_ps": 25, "percent_of_heat_capacity_that_carries_half_the_heat": 0.52}, "frequency_below_which_heat_is_carried_cm-1": {"50%": 58, "90%": 128}, "percent_of_heat_by_frequency_cm-1": {"0 to 40": 34, "40 to 60": 18, "60 to 80": 15, "80 to 100": 9, "100 to 120": 10, "120 to 140": 7, "140 to 160": 2, "over 160": 4}, "percent_of_heat_by_branch": {"1": 23, "2": 20, "3": 15, "4": 6, "5": 5, "6": 4, "7 to 33": 27}, "modes_that_carry_the_most_heat": [{"branch": 3, "at": "q = (1/15, 0, 0)", "equivalent_wavevectors": 2, "frequency_cm-1": 31, "speed_km_per_s": 5.1, "lifetime_ps": 66, "percent_of_heat": 1.8}, {"branch": 1, "at": "q = (1/15, 1/5, 1/11)", "equivalent_wavevectors": 8, "frequency_cm-1": 23, "speed_km_per_s": 2.5, "lifetime_ps": 84, "percent_of_heat": 1.7}, {"branch": 3, "at": "q = (0, 0, 1/11)", "equivalent_wavevectors": 2, "frequency_cm-1": 25, "speed_km_per_s": 4.5, "lifetime_ps": 84, "percent_of_heat": 1.7}, {"branch": 3, "at": "q = (1/15, 1/5, 0)", "equivalent_wavevectors": 4, "frequency_cm-1": 36, "speed_km_per_s": 4.4, "lifetime_ps": 46, "percent_of_heat": 1.5}, {"branch": 3, "at": "q = (0, 1/5, 0)", "equivalent_wavevectors": 2, "frequency_cm-1": 29, "speed_km_per_s": 4.9, "lifetime_ps": 59, "percent_of_heat": 1.5}, {"branch": 1, "at": "q = (0, 1/5, 1/11)", "equivalent_wavevectors": 4, "frequency_cm-1": 21, "speed_km_per_s": 2.6, "lifetime_ps": 120, "percent_of_heat": 1.4}, {"branch": 2, "at": "q = (1/15, 1/5, 0)", "equivalent_wavevectors": 4, "frequency_cm-1": 28, "speed_km_per_s": 3.3, "lifetime_ps": 68, "percent_of_heat": 1.3}, {"branch": 3, "at": "q = (1/15, 1/5, 1/11)", "equivalent_wavevectors": 8, "frequency_cm-1": 45, "speed_km_per_s": 4.1, "lifetime_ps": 25, "percent_of_heat": 1.3}], "heat_capacity_weighted_anharmonic_linewidth_percent_of_frequency": 1.2, "cubic_forces_at_classical_thermal_displacements_percent_of_harmonic": 23, "four_phonon_percent_of_heat_carrying_phonons_scattering": 22, "tunnelling_percent_of_conductivity": 2}, "structure": {"cell": {"a": 3.951, "b": 11.841, "c": 5.663}, "sites": [["Al", "1a", 0, 0, 0], ["Al", "2g", 0, 0.3418, 0.01], ["Al", "2h", 0.5, 0.1692, 0.5038], ["As", "1c", 0.5, 0, 0.255], ["As", "2g", 0, 0.1722, 0.7573], ["Se", "1b", 0, 0.5, 0.768], ["Se", "2h", 0.5, 0.3404, 0.2706]], "relaxed_in": "r²SCAN", "starting_structure": "a calculated one, made by putting other elements into a structure from the Materials Project or the Crystallography Open Database and relaxing it with the learned potential PET-OMat"}, "ground_state": {"method": "r²SCAN", "program": "dft", "energy_above_hull_meV_per_atom": 6, "magnetic_order": "none"}, "notes_on_the_results": {"notes": ["The conductivity would be 34% higher without four-phonon scattering, and 2% lower in the relaxation-time approximation.", "Our own correction for the longest sound waves, which phono3py's mesh samples poorly, gives 9% of the conductivity.", "The grains' walls are taken to scatter every phonon. The conductivity in grains includes 0.14 W/(m K) of tunnelling, which was calculated again with the walls' scattering added to the modes' widths. The values by axis within one grain include tunnelling.", "By the fitted force constants, the lowest optical mode at Γ is 53 cm⁻¹, moving the atoms mostly along a, with 82% of its kinetic energy on Se (82% on Se1) and 14% on As; and the lowest mode of the waves that double the cell, at q = (0, 1/2, 0), is 22 cm⁻¹, moving the atoms mostly along a, with 50% of its kinetic energy on As (32% on As2 and 18% on As1), 25% on Al (12% on Al3) and 24% on Se (24% on Se2). Under 40 cm⁻¹ the fit can be off by tens of cm⁻¹, and can hide a weak instability. A mode can be low because its atoms are heavy, so these shares needn't show which atom is held most loosely.", "A separate calculation of its harmonic spectrum, by frozen waves, found no imaginary mode at its own wavevectors."]}, "run_times": {"this_property": ["Drawing of randomly displaced supercells: 2 s on 4 vCPUs (AMD EPYC).", "r²SCAN single point, 128 runs: from 8 s (33 atoms, 12 k-points) to 29 s (55 atoms, 16 k-points) on 16 vCPUs, summing to 30 min.", "r²SCAN single point, 4 runs (33 atoms, 10 k-points): 26 to 28 s each on 4 vCPUs (AMD EPYC), summing to 1.8 min.", "r²SCAN DFPT permittivity and Born charges with their ground state (11 atoms, 60 k-points, further k-points of its own for the field's response): 40 s on 16 vCPUs (AMD EPYC).", "phono3py and FourPhonon, phonon Boltzmann transport with three-phonon scattering and randomly sampled four-phonon processes, after a fit of force constants to given forces (11 atoms, 825 three-phonon q-points): 3.2 min on 16 vCPUs (AMD EPYC).", "Together these used 9.2 vCPU-hours."]}}